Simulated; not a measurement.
{"material": "amorphous SiO₂/largely crystalline HfO₂ with an oxide layer of Lu", "family": "dipole layers between amorphous silica and largely crystalline hafnia", "design": {"dopant": "Lu", "codopant": null, "share": 50}, "added_cations_1e14_per_cm2": {"Lu": 7.26}, "method": "Learned potentials made this structure. NEP89 quenched the two films, and PET-MAD relaxed them, and then, with every mass set to 25 u, melted the middle of the stack at 5000 K, held it at 3200 K for 4.5 ps, cooled it to 1400 K in 9 ps and then to 100 K, and relaxed it. r²SCAN at 500 eV (PAW, Γ point, dipole correction) then relaxed it for up to 12 steps, towards 0.12 eV/Å. Atoms tagged 0 stayed where the potentials put them, and those tagged 2 moved as one body. The undoped stacks' and crystalline oxides' values were calculated beforehand in the DFT code, with the same PAW files. A threshold shift is the vacuum step of a blank, which is the same stack with a layer of HfO₂, less this stack's.", "check_against_measurements": "This method missed its check: for six elements, differences between mean shifts were 0.32 V off, where 0.25 was allowed and predicting no change gives 0.44. That supports a large change's direction, and not its size. The other quantities are unchecked. No measured shift was compared for Lu.", "limits": "There is no silicon channel, gate metal or fixed charge, and the layer was put at the interface by hand. The potentials have no explicit long-range electrostatics. PET-MAD's energies favour large dipoles more than r²SCAN's do, so it probably exaggerates differences between layers. The slab's free faces can set its gap. The melt's height is fixed by an assumed volume for each oxide, which the added thickness mostly repeats.", "note": "This is one small glass. Its step scatters from glass to glass by 0.6 to 1.2 V, depending on the layer, so only the mean of many is a prediction. A state's shares are as the DFT code divides it among the atoms, and another division would give other shares.", "zero_of_the_shifts": "The blank only adds HfO₂ to HfO₂, which should shift nothing, yet its vacuum step lies 0.26 ± 0.05 V from that of the stack with no layer, for an unknown cause. So the zero of these shifts is unsure by about that much, and those from the blank were mostly more negative than the measured ones. This layer's mean shift is negative from the blank and positive from the stack with no layer, so the calculation doesn't show which way it moves a threshold.", "threshold_shift_of_all_cells_V": {"mean": -0.252, "standard_error": 0.076, "cells": 128, "mean_from_the_stack_with_no_layer": 0.013}, "r2SCAN": {"vacuum_step_hafnia_less_silica_eV": -2.807, "slab_gap_eV": 3.489, "highest_filled_state_shares": {"O": 0.93, "Si": 0.04, "Hf": 0.0, "Lu": 0.03}, "lowest_empty_state_shares": {"O": 0.4, "Si": 0.0, "Hf": 0.6, "Lu": 0.0}, "threshold_shift_V": 1.247, "largest_force_left_eV_per_angstrom": 0.106, "dopants": {"Lu": {"effective_coordination_number": 5.36, "oxygen_bond_angstrom": 2.212, "share_of_its_oxygens_on_Si": 0.72, "share_of_its_oxygens_on_Hf": 0.38}}, "Si_O_Si_bridges": 36, "oxygens_on_one_Si": 24, "O_O_bonds": 0}, "structure_from_the_learned_potentials": {"cell_angstrom": [10.5, 10.5, 29.0], "elements": "O O Si O O O O Si Si O O Si O O O Si O O Si Si Si O O Si O O O Si O O Si Si O O O O O Si Si O O O Si Si O O Si O O Si O O O O O O O O O Si O Si Si O O O O Si Si O O Si O Hf O Hf O Hf Hf O O Hf Hf O O O O Hf O O O O O O O Hf O Hf O Hf O Hf O O Hf O O Hf O O O Hf O Hf O O O O O Hf O O O Hf O O O O Hf Hf O Hf Hf Hf O O O Hf O O O O O Hf Lu O O O Lu O O Lu O Lu Lu O O O O Lu O Lu O Lu", "tags": "01110100010100111001001000001100110001001010111011101010000110101111011111221112112122221122211211111212211122222222111112111212122112122221122211111111111111111111", "positions_angstrom": [[2.293, 9.936, 7.302], [7.814, 0.756, 10.158], [9.666, 7.546, 17.257], [2.515, 5.663, 10.719], [10.026, 10.475, 7.508], [8.212, 7.314, 13.214], [7.614, 9.796, 6.199], [3.198, 8.731, 6.708], [0.568, 2.601, 8.775], [2.823, 9.826, 15.832], [9.346, 1.275, 5.411], [2.404, 9.157, 14.313], [1.461, 1.271, 8.783], [9.196, 4.045, 5.542], [5.758, 3.35, 12.723], [6.568, 6.35, 9.92], [1.353, 9.854, 18.121], [6.15, 9.936, 8.354], [1.002, 10.329, 8.202], [7.34, 3.11, 13.12], [3.392, 6.002, 7.584], [3.493, 7.612, 7.861], [5.683, 7.594, 10.356], [0.441, 7.893, 5.908], [5.853, 1.203, 6.393], [0.282, 7.858, 7.549], [1.754, 5.787, 7.651], [6.083, 5.442, 6.85], [8.133, 6.556, 10.582], [5.348, 0.282, 10.884], [0.398, 6.431, 8.36], [9.341, 2.633, 6.331], [6.12, 4.98, 10.679], [3.909, 3.576, 10.955], [2.081, 8.043, 5.636], [0.166, 2.857, 7.233], [4.703, 9.292, 6.226], [2.948, 4.384, 9.891], [6.062, 10.117, 6.738], [10.09, 9.16, 5.326], [3.827, 1.677, 14.221], [6.029, 2.026, 8.853], [2.491, 2.66, 14.564], [9.2, 10.286, 6.102], [0.933, 9.426, 9.565], [1.574, 3.665, 9.438], [0.815, 8.26, 10.65], [9.614, 5.577, 7.764], [9.936, 1.031, 11.665], [5.022, 4.483, 11.765], [9.69, 2.607, 9.609], [6.267, 6.156, 8.293], [2.114, 8.043, 11.563], [4.55, 5.86, 6.383], [8.389, 9.573, 14.376], [10.116, 6.56, 5.396], [7.469, 5.895, 6.076], [5.995, 3.833, 6.854], [8.076, 2.392, 7.311], [6.28, 0.569, 9.598], [6.293, 7.047, 19.712], [9.087, 5.544, 6.187], [8.885, 1.824, 10.767], [3.85, 4.76, 8.554], [9.929, 8.412, 11.585], [10.11, 8.841, 16.423], [3.556, 9.558, 13.274], [9.103, 6.977, 11.818], [6.465, 2.39, 7.336], [8.184, 2.975, 11.735], [0.364, 6.84, 9.891], [7.228, 8.44, 14.021], [6.341, 4.508, 19.941], [8.081, 0.637, 19.488], [4.559, 0.438, 21.664], [8.051, 1.7, 23.243], [6.285, 1.79, 19.742], [2.719, 3.191, 18.241], [7.521, 0.894, 15.974], [6.297, 2.851, 23.672], [6.07, 8.897, 13.018], [6.326, 8.553, 18.27], [9.797, 4.286, 22.141], [9.437, 1.296, 15.784], [4.558, 5.688, 21.658], [9.804, 0.41, 23.617], [1.048, 0.443, 21.66], [4.553, 6.948, 23.24], [7.788, 4.252, 14.157], [6.077, 2.337, 16.262], [9.807, 8.101, 23.67], [8.055, 8.416, 21.857], [4.556, 8.415, 21.852], [9.715, 9.891, 19.986], [7.995, 2.061, 17.888], [4.552, 1.7, 23.243], [6.312, 9.721, 19.953], [4.512, 5.928, 19.434], [7.702, 4.697, 17.706], [6.206, 3.147, 18.195], [4.523, 4.492, 18.036], [1.049, 1.701, 23.242], [2.725, 7.041, 19.426], [1.048, 3.167, 21.85], [1.05, 6.951, 23.237], [3.046, 9.661, 20.011], [7.527, 10.108, 17.651], [4.37, 1.027, 16.116], [6.308, 0.41, 23.615], [4.551, 3.162, 21.848], [2.801, 5.658, 23.602], [9.804, 9.538, 22.144], [8.047, 5.694, 21.66], [2.8, 4.281, 22.138], [8.049, 3.166, 21.852], [1.043, 5.691, 21.657], [10.302, 6.168, 12.633], [2.821, 4.539, 19.982], [4.644, 7.42, 17.884], [1.108, 5.766, 19.522], [1.139, 4.49, 17.996], [2.801, 8.098, 23.668], [2.707, 1.765, 19.766], [4.524, 0.686, 19.629], [9.564, 6.445, 16.007], [6.302, 5.658, 23.616], [9.7, 4.807, 19.856], [6.301, 8.1, 23.674], [2.971, 8.701, 18.25], [6.307, 9.533, 22.146], [8.059, 0.443, 21.661], [0.878, 0.667, 19.589], [7.867, 5.789, 19.49], [6.3, 4.285, 22.143], [7.442, 1.594, 13.799], [9.799, 2.852, 23.67], [2.801, 0.409, 23.61], [8.053, 6.948, 23.244], [2.8, 2.85, 23.668], [1.985, 7.559, 14.349], [9.737, 1.91, 19.76], [1.054, 8.418, 21.846], [9.798, 5.659, 23.612], [2.804, 9.534, 22.143], [2.008, 5.815, 12.725], [1.15, 1.765, 14.508], [5.789, 10.477, 15.257], [8.182, 7.417, 18.051], [9.834, 0.789, 13.64], [0.968, 1.897, 17.863], [2.9, 2.685, 16.204], [7.639, 5.65, 15.638], [4.603, 9.967, 17.913], [4.353, 7.922, 11.84], [9.79, 3.245, 18.123], [2.368, 4.063, 13.848], [4.436, 1.96, 18.029], [0.83, 9.748, 14.152], [6.821, 7.569, 15.345], [5.293, 0.475, 13.001], [0.203, 7.151, 18.423], [0.763, 0.304, 16.276], [4.431, 5.821, 12.545], [10.222, 7.863, 14.348]]}, "structure_after_r2SCAN": {"cell_angstrom": [10.5, 10.5, 29.0], "elements": "O O Si O O O O Si Si O O Si O O O Si O O Si Si Si O O Si O O O Si O O Si Si O O O O O Si Si O O O Si Si O O Si O O Si O O O O O O O O O Si O Si Si O O O O Si Si O O Si O Hf O Hf O Hf Hf O O Hf Hf O O O O Hf O O O O O O O Hf O Hf O Hf O Hf O O Hf O O Hf O O O Hf O Hf O O O O O Hf O O O Hf O O O O Hf Hf O Hf Hf Hf O O O Hf O O O O O Hf Lu O O O Lu O O Lu O Lu Lu O O O O Lu O Lu O Lu", "tags": "01110100010100111001001000001100110001001010111011101010000110101111011111221112112122221122211211111212211122222222111112111212122112122221122211111111111111111111", "positions_angstrom": [[2.293, 9.936, 7.302], [7.806, 0.686, 10.087], [9.465, 7.404, 17.028], [2.619, 5.761, 10.655], [10.026, 10.475, 7.508], [8.011, 7.071, 13.174], [7.614, 9.796, 6.199], [3.198, 8.731, 6.708], [0.568, 2.601, 8.775], [2.62, 9.582, 15.642], [9.346, 1.275, 5.411], [2.236, 8.918, 14.119], [1.461, 1.271, 8.783], [9.196, 4.045, 5.542], [5.69, 3.24, 12.665], [6.473, 6.285, 9.903], [1.129, 9.676, 17.852], [6.15, 9.936, 8.354], [1.002, 10.329, 8.202], [7.256, 2.925, 13.007], [3.392, 6.002, 7.584], [3.493, 7.612, 7.861], [5.579, 7.518, 10.328], [0.441, 7.893, 5.908], [5.853, 1.203, 6.393], [0.282, 7.858, 7.549], [1.754, 5.787, 7.651], [6.083, 5.442, 6.85], [8.038, 6.455, 10.493], [5.292, 0.279, 10.784], [0.398, 6.431, 8.36], [9.341, 2.633, 6.331], [6.024, 4.921, 10.677], [3.805, 3.533, 10.936], [2.081, 8.043, 5.636], [0.166, 2.857, 7.233], [4.703, 9.292, 6.226], [2.93, 4.403, 9.862], [6.062, 10.117, 6.738], [10.09, 9.16, 5.326], [3.611, 1.454, 13.953], [6.029, 2.026, 8.853], [2.294, 2.446, 14.293], [9.2, 10.286, 6.102], [0.857, 9.417, 9.58], [1.526, 3.711, 9.46], [0.644, 8.247, 10.652], [9.614, 5.577, 7.764], [9.956, 0.925, 11.479], [4.94, 4.386, 11.755], [9.667, 2.629, 9.567], [6.267, 6.156, 8.293], [1.873, 7.978, 11.633], [4.55, 5.86, 6.383], [8.233, 9.409, 14.18], [10.116, 6.56, 5.396], [7.469, 5.895, 6.076], [5.995, 3.833, 6.854], [8.076, 2.392, 7.311], [6.265, 0.562, 9.552], [6.046, 6.839, 19.323], [9.087, 5.544, 6.187], [8.875, 1.758, 10.656], [3.85, 4.76, 8.554], [9.726, 8.313, 11.591], [9.888, 8.701, 16.193], [3.452, 9.306, 13.163], [8.946, 6.834, 11.751], [6.465, 2.39, 7.336], [8.162, 2.856, 11.669], [0.288, 6.811, 9.894], [7.049, 8.297, 13.902], [6.105, 4.304, 19.618], [7.827, 0.432, 19.157], [4.315, 0.22, 21.318], [7.807, 1.482, 22.897], [6.047, 1.586, 19.438], [2.484, 2.988, 17.94], [7.334, 0.762, 15.723], [6.053, 2.633, 23.326], [5.926, 8.695, 12.852], [6.106, 8.337, 17.856], [9.553, 4.068, 21.795], [9.263, 1.192, 15.602], [4.314, 5.47, 21.313], [9.56, 0.192, 23.271], [0.803, 0.226, 21.314], [4.309, 6.73, 22.894], [7.779, 3.969, 14.108], [5.825, 2.16, 15.964], [9.562, 7.883, 23.324], [7.81, 8.198, 21.511], [4.311, 8.197, 21.506], [9.473, 9.69, 19.669], [7.717, 1.893, 17.583], [4.307, 1.482, 22.897], [6.078, 9.498, 19.609], [4.271, 5.749, 19.068], [7.435, 4.541, 17.372], [5.948, 2.964, 17.893], [4.277, 4.306, 17.702], [0.804, 1.483, 22.896], [2.494, 6.816, 19.046], [0.804, 2.95, 21.504], [0.806, 6.733, 22.891], [2.853, 9.417, 19.676], [7.328, 9.925, 17.356], [4.177, 0.83, 15.86], [6.063, 0.192, 23.269], [4.306, 2.944, 21.502], [2.556, 5.44, 23.256], [9.559, 9.32, 21.798], [7.802, 5.476, 21.314], [2.555, 4.063, 21.792], [7.804, 2.949, 21.506], [0.798, 5.473, 21.311], [10.138, 6.004, 12.525], [2.576, 4.325, 19.656], [4.405, 7.227, 17.519], [0.873, 5.548, 19.174], [0.917, 4.307, 17.638], [2.557, 7.88, 23.322], [2.472, 1.549, 19.47], [4.301, 0.457, 19.3], [9.381, 6.287, 15.803], [6.057, 5.441, 23.27], [9.462, 4.599, 19.5], [6.057, 7.882, 23.328], [2.744, 8.504, 17.884], [6.062, 9.316, 21.8], [7.815, 0.225, 21.316], [0.633, 0.491, 19.271], [7.631, 5.587, 19.155], [6.055, 4.067, 21.797], [7.296, 1.376, 13.595], [9.554, 2.634, 23.324], [2.557, 0.191, 23.265], [7.808, 6.73, 22.898], [2.556, 2.632, 23.322], [1.807, 7.328, 14.257], [9.489, 1.716, 19.372], [0.809, 8.2, 21.5], [9.553, 5.442, 23.266], [2.56, 9.316, 21.797], [1.833, 5.678, 12.632], [0.946, 1.572, 14.26], [5.621, 10.283, 15.05], [8.002, 7.258, 17.818], [9.663, 0.594, 13.408], [0.778, 1.72, 17.553], [2.704, 2.485, 15.921], [7.452, 5.535, 15.379], [4.39, 9.778, 17.576], [4.159, 7.666, 11.74], [9.561, 3.017, 17.675], [2.167, 3.854, 13.591], [4.201, 1.776, 17.752], [0.692, 9.551, 13.936], [6.623, 7.53, 15.295], [5.135, 0.265, 12.837], [0.026, 7.015, 18.165], [0.568, 0.121, 16.016], [4.349, 5.662, 12.617], [10.051, 7.712, 14.168]]}, "run_times": ["melt and quench of 2 cells with the learned potential PET-MAD, 64 runs (164 atoms): 2,737 to 4,659 s each on 4 vCPUs (AMD EPYC, Intel Xeon).", "r²SCAN relaxation, 128 runs (164 atoms): 130 to 1,307 s each on 16 vCPUs (AMD EPYC, Intel Xeon).", "HSE06 single point, 4 runs (164 atoms): 473 to 563 s each on 16 vCPUs (AMD EPYC)."]}